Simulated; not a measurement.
{"formula": "Ba2PbUS6", "space_group": "C2/m", "property": "spin–orbit splittings at the band edges", "method": {"name": "r²SCAN with spin–orbit coupling", "program": "dft", "known_error": "In our tests on 11 semiconductors with no atom heavier than tellurium, r²SCAN's split-off energies were typically 5% under the measured ones (in Carrier and Wei, arXiv:cond-mat/0403409), while its gaps are usually too narrow, and its spin splittings have had only one test against measurement (Sakano et al., arXiv:1205.3005)."}, "notes": ["The bands, and so the gap, were made self-consistent with spin–orbit coupling, with no atom moved.", "The crystal has an inversion, which with time reversal keeps every level twofold, so no band's spins are split.", "Coordinates of k are in the reciprocal axes of the conventional cell.", "The remaining notes are on the crystal's structure and ground state.", "Without spin–orbit coupling, the gap in r²SCAN+rVV10 of a compound of Pb, Bi or Po can be far wider than the real one, as it is in PbTe and Bi₂Te₃.", "With spin–orbit coupling a gap in r²SCAN+rVV10 is usually too narrow, so it needn't be nearer the real one than the gap without."], "values": {"r²SCAN_gap_without_the_coupling_eV": 0.77, "r²SCAN_gap_with_the_coupling_eV": 0.55, "valence_top_at": "Γ", "conduction_bottom_at": "zone-boundary point k = (1, 0, 0)", "valence_spin_splitting_meV": 0, "valence_spin_splitting_coefficient_α_eV_Å": 0, "conduction_spin_splitting_meV": 0, "conduction_spin_splitting_coefficient_α_eV_Å": 0}, "structure": {"cell": {"a": 12.556, "b": 7.213, "c": 7.55, "beta": 124.56}, "sites": [["Ba", "4i", 0.2472, 0, 0.7344], ["Pb", "2a", 0, 0, 0], ["U", "2d", 0, 0.5, 0.5], ["S", "4i", 0.2683, 0, 0.1671], ["S", "8j", 0.0604, 0.2569, 0.3284]], "relaxed_in": "r²SCAN+rVV10", "starting_structure": "a calculated one from the Alexandria database"}, "ground_state": {"method": "r²SCAN+rVV10", "program": "dft", "energy_above_hull_meV_per_atom": 27, "magnetic_order": "none"}, "notes_on_the_results": {"notes": ["Without the coupling, neither edge is a threefold level that lies clear of the other bands, so no split-off energy is given."]}, "run_times": {"this_property": ["r²SCAN single point, 2 runs (10 atoms): 7 s (36 k-points) and 15 s (5×5×5 k-mesh) on 4 vCPUs (Intel Xeon).", "r²SCAN single point with band energies (10 atoms, 100 k-points, bands at 115 k-points): 6 s on 16 vCPUs (AMD EPYC).", "r²SCAN single point with band energies (10 atoms, 100 k-points, bands at 23 k-points): 19 s on 4 vCPUs (Intel Xeon).", "r²SCAN+SOC single point with band energies (10 atoms, 48 k-points, with a search for the band edges over many further k-points): 13 s on 16 vCPUs (AMD EPYC).", "Together these used 7.8 vCPU-minutes."]}}